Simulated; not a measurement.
{"formula": "Al4C3", "space_group": "R-3m", "property": "orbital make-up of the electronic states", "method": {"name": "r²SCAN, with Löwdin's projections of the states", "program": "our DFT code", "known_error": "In our tests on 61 crystals, our DFT code and VASP agreed within 0.05 eV on a centre and 1 point on a share nine times in ten, but another choice of orbitals often changes a share by 10 to 60% of itself, and typically moves a centre by 0.1 eV, or by 0.3 for an early metal's d and 0.7 for a metal's p."}, "notes": ["Our DFT code projects the states on free atoms' orbitals, made orthogonal by Löwdin's method, and our own script averages over energy, so counts and shares are approximate.", "A shell's centre is the mean energy of the middle 80% of its filled states, over all its element's atoms, and its marks are the means around their 10% and 90% points. Its count includes its share of the bonds, so a formally empty shell has one too.", "Energies are from the valence-band top, and states are counted down to −17 eV. A shell may have gaps between its marks, so its centre is a mean and needn't be a level. Weight in a distant band can pull a mark far out, and the centre too.", "The shares of the highest filled and the lowest empty state are means over any states that are degenerate with them. Those within 0.3 eV can differ, since a flatter band nearby can outweigh that state.", "The remaining notes are on the crystal's structure and ground state.", "The gap in r²SCAN is typically 20 to 30% too narrow, by our tests."], "caution": "Some of these results are doubtful; see the notes after them.", "structure": {"cell": {"a": 3.337, "c": 24.948}, "sites": [["Al", "6c", 0, 0, 0.1301], ["Al", "6c", 0, 0, 0.2935], ["C", "3a", 0, 0, 0], ["C", "6c", 0, 0, 0.2168]], "relaxed_in": "r²SCAN", "starting_structure": "a measured one from the Crystallography Open Database"}, "values": {"filled_shells": {"Al 3p": {"electrons_per_atom": 1.5, "centre_eV": null, "lower_mark_eV": null, "upper_mark_eV": -1.6}, "C 2p": {"electrons_per_atom": 3.9, "centre_eV": -2.95, "lower_mark_eV": -6.1, "upper_mark_eV": -0.8}}, "shares_within_0.3_eV_of_the_valence_band_top_percent": {"C 2p": 90, "Al 3p": 6, "the rest": 4}, "shares_within_0.3_eV_of_the_conduction_band_bottom_percent": {"Al 3p": 49, "C 2p": 7, "the rest": 45}, "shares_of_the_highest_filled_state_percent": {"C 2p": 93, "Al 3p": 3, "the rest": 4}, "shares_of_the_lowest_empty_state_percent": {"Al 3p": 51, "C 2p": 3, "the rest": 47}}, "ground_state": {"method": "r²SCAN", "program": "our DFT code", "energy_above_hull_meV_per_atom": 0, "magnetic_order": "none"}, "notes_on_the_results": {"notes": ["Part of Al 3p lies far down, among the s bands, which pull its lower mark down to −12.3 eV, and can pull its centre too, which comes out at −6.44 eV, so neither is given as a value.", "The rest of the states lies in shells that aren't named, such as most elements' outer s, or in no orbital, as between the atoms. At the conduction-band bottom it is so large that the named shells are a poor description."]}, "run_times": {"this_property": ["Our DFT code, r²SCAN single point with density of states (7 atoms, 9×9×9 k-mesh, 19×19×19 k-mesh for the density of states): 6 s on 16 vCPUs (Intel Xeon)."]}}